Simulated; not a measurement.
{"formula": "Ti2O3", "space_group": "P-1", "property": "phonon spectrum", "method": {"name": "harmonic phonons by finite displacements in r²SCAN+U", "program": "Our DFT code for the forces and phonopy 4.13 for the interpolation, with our own scripts for the force constants and sums", "known_error": "In our tests of r²SCAN, 11 of 136 crystals with a measured structure had an imaginary mode, and in 7 crystals whose lowest mode was at 20i to 73i cm⁻¹, VASP's lay within 9 cm⁻¹ of it."}, "notes": ["The force constants are from frozen waves at 8 distinct wavevectors, on a superlattice that is at least 10 Å across.", "The LO–TO splitting is from Born charges and ε∞ found by perturbation theory in our DFT code with PBEsol+U, on the crystal as relaxed in PBEsol+U, so the longitudinal modes and the highest frequency are less sure than the rest.", "The optical frequencies at Γ are without the shift of the longitudinal modes.", "The zone's boundary is listed only where a wave doubles the cell.", "The dispersion's lines are in the reciprocal axes of the conventional cell, and run from Γ up to the wave that doubles the primitive cell. A point with * is interpolated, which is least sure for the lowest branches, and can make a real mode imaginary. At ζ = 0 the longitudinal modes have their shift for that direction.", "A negative frequency is an imaginary one.", "Wavevectors q are in the reciprocal axes of the conventional cell.", "The remaining notes are on the crystal's structure and ground state.", "A real form can lie above another if it is made at high pressure or temperature. DFT can also misrank two forms, as r²SCAN puts rutile above anatase, and hcp Co above bcc.", "A non-collinear magnetic order, of which none was calculated, may be lower.", "r²SCAN+U can choose the wrong magnetic order, or give one to a crystal that really has none.", "A U can give moments to a compound with one d electron that really has none, as it does the metal SrVO₃, and VO₂, whose ions really pair.", "With a U, an order of the d orbitals can distort a crystal far more than it really does."], "caution": "Some of these results are doubtful; see the notes after them.", "structure": {"cell": {"a": 5.15, "b": 5.218, "c": 5.5, "alpha": 118.08, "beta": 90.31, "gamma": 119.2}, "sites": [["Ti", "2i", 0.1432, 0.2901, 0.4471], ["Ti", "2i", 0.3527, 0.7088, 0.056], ["O", "2i", 0.0566, 0.7962, 0.2407], ["O", "2i", 0.2419, 0.8115, 0.7491], ["O", "2i", 0.4601, 0.5027, 0.2542]], "relaxed_in": "r²SCAN+U (U = 1.4 eV on Ti)", "starting_structure": "a measured one from the Crystallography Open Database"}, "values": {"has_imaginary_modes": true, "most_imaginary_frequency_cm-1": -450, "most_imaginary_at": "q = (1/2, 0, 1/2)", "highest_frequency_cm-1": 708, "optical_frequencies_at_gamma_cm-1": [-255, 197, 217, 247, 261, 261, 276, 278, 304, 307, 340, 343, 347, 374, 375, 379, 392, 406, 434, 439, 451, 463, 533, 541, 546, 566, 627], "highest_longitudinal_frequency_at_gamma_cm-1": 708, "frequencies_at_zone_boundary_cm-1": {"q = (1/2, 0, 1/2)": [-450, 144, 148, 153, 187, 189, 210, 231, 233, 266, 282, 310, 311, 322, 356, 372, 375, 388, 411, 420, 431, 439, 447, 459, 501, 505, 584, 597, 597, 651], "q = (1/2, 0, 0)": [-378, 139, 148, 154, 171, 176, 193, 258, 265, 294, 301, 312, 319, 329, 335, 342, 342, 368, 396, 411, 412, 449, 457, 464, 482, 517, 582, 585, 662, 674], "q = (0, 0, 1/2)": [-224, 144, 154, 157, 160, 199, 202, 242, 259, 291, 308, 312, 315, 335, 346, 350, 366, 369, 376, 379, 424, 437, 443, 501, 507, 514, 538, 572, 646, 646], "q = (0, 1/2, 1/2)": [71, 132, 160, 163, 195, 216, 221, 252, 271, 278, 280, 297, 301, 324, 327, 342, 357, 392, 403, 418, 444, 461, 471, 471, 486, 505, 575, 596, 611, 619], "q = (1/2, 1/2, 0)": [88, 145, 153, 155, 170, 199, 254, 254, 280, 285, 297, 305, 316, 329, 333, 346, 382, 384, 394, 397, 419, 429, 439, 465, 484, 538, 584, 585, 632, 639], "q = (0, 1/2, 0)": [127, 157, 166, 168, 181, 206, 216, 226, 251, 261, 272, 292, 318, 334, 348, 351, 363, 390, 420, 431, 435, 461, 469, 491, 498, 515, 531, 560, 629, 652], "q = (1/2, 1/2, 1/2)": [128, 152, 180, 181, 184, 204, 209, 226, 249, 271, 291, 295, 325, 341, 351, 361, 372, 393, 404, 412, 417, 419, 447, 464, 496, 504, 554, 598, 608, 668]}, "dispersion_cm-1": {"(ζ, 0, 0)": {"ζ = 0": [-122, 0, 0, 0, 197, 217, 247, 261, 268, 276, 280, 304, 307, 340, 347, 372, 375, 378, 391, 392, 420, 439, 439, 463, 533, 539, 546, 562, 627, 669], "ζ = 1/4*": [-233, 58, 94, 157, 181, 211, 217, 235, 268, 270, 283, 301, 321, 332, 345, 355, 373, 381, 383, 404, 416, 434, 452, 468, 497, 524, 566, 585, 630, 674], "ζ = 1/2": [-378, 139, 148, 154, 171, 176, 193, 258, 265, 294, 301, 312, 319, 329, 335, 342, 342, 368, 396, 411, 412, 449, 457, 464, 482, 517, 582, 585, 662, 674]}, "(0, ζ, 0)": {"ζ = 0": [-220, 0, 0, 0, 197, 217, 247, 261, 262, 276, 280, 304, 323, 340, 347, 348, 374, 375, 379, 392, 414, 439, 450, 463, 532, 533, 546, 565, 627, 656], "ζ = 1/4*": [57, 86, 132, 156, 184, 208, 212, 241, 256, 278, 287, 293, 311, 332, 340, 353, 365, 372, 387, 414, 432, 445, 462, 473, 500, 529, 540, 566, 639, 654], "ζ = 1/2": [127, 157, 166, 168, 181, 206, 216, 226, 251, 261, 272, 292, 318, 334, 348, 351, 363, 390, 420, 431, 435, 461, 469, 491, 498, 515, 531, 560, 629, 652]}, "(0, 0, ζ)": {"ζ = 0": [-255, 0, 0, 0, 197, 217, 247, 261, 261, 276, 278, 304, 337, 340, 347, 350, 375, 377, 392, 406, 414, 439, 451, 463, 517, 533, 546, 566, 627, 688], "ζ = 1/4*": [-233, 76, 94, 126, 196, 204, 210, 222, 277, 287, 300, 319, 329, 334, 342, 352, 358, 376, 384, 394, 417, 440, 445, 486, 515, 521, 541, 569, 634, 670], "ζ = 1/2": [-224, 144, 154, 157, 160, 199, 202, 242, 259, 291, 308, 312, 315, 335, 346, 350, 366, 369, 376, 379, 424, 437, 443, 501, 507, 514, 538, 572, 646, 646]}}, "density_of_states": {"bin_width_cm-1": 40, "percent_of_modes": [0, 1, 2, 5, 8, 7, 6, 11, 10, 9, 9, 8, 6, 3, 5, 3, 3, 0], "percent_imaginary": 2.4}, "mean_frequency_cm-1": null, "zero_point_energy_meV_per_atom": null, "vibrational_entropy_J_per_K_mol_atoms": null, "isochoric_heat_capacity_J_per_K_mol_atoms": null}, "measured": ["The measured heat capacity is 19.48 J/(K·mol of atoms), at 298 K (quoted by the CRC Handbook of Chemistry and Physics, 2000).", "The measured standard entropy is 15.46 J/(K·mol of atoms), at 298 K (assessed by Robie and Hemingway, U.S. Geological Survey Bulletin 2131, 1995).", "A measured heat capacity is at constant pressure, and so tends to lie above one at constant volume. It also includes any share of the spins and of the conduction electrons.", "A measured entropy includes any share of the spins and of the conduction electrons, and what expansion adds, which a value at a fixed volume leaves out.", "Measured on Ti2O3 (R-3c): highest zone-centre phonon 567 cm⁻¹ (298 K, Eg mode, Raman).", "Measured on Ti2O3 (R-3c): highest zone-centre phonon 564 cm⁻¹ (298 K, Eg mode, Raman)."], "ground_state": {"method": "r²SCAN+U", "program": "our DFT code", "energy_above_hull_meV_per_atom": 11, "magnetic_order": "antiferromagnetic"}, "notes_on_the_results": {"notes": ["There are imaginary modes at 4 of the 8 wavevectors that were calculated. The lowest calculated mode is 450i cm⁻¹ at q = (1/2, 0, 1/2). It has 78% of its kinetic energy on O and 22% on Ti. O moves furthest. So the crystal, as calculated, would distort at 0 K.", "The sums over the modes don't count as values, since they need every mode to be real. With every imaginary mode, which is 2.4% of all, taken as a real one of the same size, the sums over the zone give a mean frequency of 356 cm⁻¹, a zero-point energy of 66.2 meV per atom, and at 298 K an entropy of 17.2 and a heat capacity of 19.3 J/(K·mol of atoms).", "In a magnet with a gap, an imaginary mode of over half the spectrum's highest frequency may mean that the electrons' calculated state is itself unstable, or nearly so, to another order of charges or orbitals. Its size may then be far off, and it needn't show that the real crystal distorts.", "The forces are those of its calculated antiferromagnetic order at 0 K.", "Its d or f orbitals are ordered, and how its modes split depends on which of their states the search found.", "The remaining notes are on the crystal's structure and ground state.", "The crystal's structure is within 0.1 Å of space group C2/c.", "The crystal's relaxation began in space group R-3c with 10 atoms in the primitive cell, and didn't keep that symmetry.", "The crystal lies 11 meV per atom above another structure of this formula, one from OQMD in space group Immm."]}, "run_times": {"this_property": ["Our DFT code, r²SCAN+U single point, 145 runs (spin-polarised): from 58 s (20 atoms, 256 k-points) to 20 min (40 atoms, 128 k-points) on 16 vCPUs, summing to 16 h.", "Our DFT code, PBEsol+U single point, 4 runs (20 atoms, spin-polarised): from 5 s (24 k-points, light settings) to 32 s (48 k-points) on 4 vCPUs (AMD EPYC), summing to 68 s.", "Our DFT code, PBEsol+U single point (20 atoms, 196 k-points, spin-polarised): 2.6 min on 16 vCPUs (Intel Xeon).", "Our DFT code, PBEsol+U search for the lowest filling of the orbitals, 2 runs (20 atoms, 18 k-points, spin-polarised, light settings): 9 s to 1.9 min each on 4 vCPUs (AMD EPYC).", "Our DFT code, PBEsol+U relaxation (20 atoms, 48 k-points, spin-polarised, 11 steps): 2.0 min on 16 vCPUs (AMD EPYC).", "Our DFT code, PBEsol+U single point with band energies, 3 runs (20 atoms, 196 k-points, spin-polarised): from 22 s (bands at 37 k-points) to 35 s (bands at 134 k-points) on 16 vCPUs (AMD EPYC), summing to 84 s.", "Our DFT code, PBEsol+U DFPT permittivity and Born charges with their ground state (20 atoms, 75 k-points, 144-point k-mesh for the field's response in a reduced basis, spin-polarised): 5.8 min on 16 vCPUs (AMD EPYC).", "phonopy, phonon spectrum and thermal properties from given force constants (10 atoms): 6 s on 4 vCPUs (Intel Xeon).", "phonopy, phonon density of states from given force constants (10 atoms): 2 s on 4 vCPUs (AMD EPYC).", "phonopy, phonon dispersion from given force constants (10 atoms): 1 s on 4 vCPUs (AMD EPYC).", "Together these used 266 vCPU-hours."]}}